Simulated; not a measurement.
{"formula": "Rb2BeGeBr6", "space_group": "R3", "property": "orbital make-up of the electronic states", "method": {"name": "r²SCAN+rVV10, with Löwdin's projections of the states", "program": "our DFT code", "known_error": "In our tests on 61 crystals, our DFT code and VASP agreed within 0.05 eV on a centre and 1 point on a share nine times in ten, but another choice of orbitals often changes a share by 10 to 60% of itself, and typically moves a centre by 0.1 eV, or by 0.3 for an early metal's d and 0.7 for a metal's p."}, "notes": ["Our DFT code projects the states on free atoms' orbitals, made orthogonal by Löwdin's method, and our own script averages over energy, so counts and shares are approximate.", "A shell's centre is the mean energy of the middle 80% of its filled states, over all its element's atoms, and its marks are the means around their 10% and 90% points. Its count includes its share of the bonds, so a formally empty shell has one too.", "Energies are from the valence-band top, and states are counted down to −17 eV. A shell may have gaps between its marks, so its centre is a mean and needn't be a level. Weight in a distant band can pull a mark far out, and the centre too.", "The shares of the highest filled and the lowest empty state are means over any states that are degenerate with them. Those within 0.3 eV can differ, since a flatter band nearby can outweigh that state.", "The rest of the states lies in shells that aren't named, such as most elements' outer s, or in no orbital, as between the atoms. Most metals' empty p shells aren't projected on, so their neighbours' counts and shares take in part of that weight.", "These states are calculated without spin–orbit coupling, which would split Br 4p and Rb 4p.", "The remaining notes are on the crystal's structure and ground state.", "The gap of a halide in r²SCAN+rVV10 is typically 25 to 35% too narrow, by our tests."], "caution": "The crystal's structure or ground state is in some doubt; see the notes after the results.", "structure": {"cell": {"a": 7.494, "c": 20.635}, "sites": [["Rb", "3a", 0, 0, 0], ["Rb", "3a", 0, 0, 0.4985], ["Be", "3a", 0, 0, 0.2042], ["Ge", "3a", 0, 0, 0.7478], ["Br", "9b", 0.1383, 0.8042, 0.3538], ["Br", "9b", 0.1486, 0.3496, 0.8619]], "relaxed_in": "r²SCAN+rVV10", "starting_structure": "a calculated one from the Alexandria database"}, "values": {"filled_shells": {"Rb 4p": {"electrons_per_atom": 6.0, "centre_eV": -10.34, "lower_mark_eV": -10.4, "upper_mark_eV": -10.3}, "Ge 4s": {"electrons_per_atom": 1.9, "centre_eV": -5.73, "lower_mark_eV": -10.0, "upper_mark_eV": -0.1}, "Ge 4p": {"electrons_per_atom": 1.8, "centre_eV": null, "lower_mark_eV": null, "upper_mark_eV": -0.5}, "Br 4p": {"electrons_per_atom": 5.4, "centre_eV": -2.27, "lower_mark_eV": -4.0, "upper_mark_eV": -1.1}}, "shares_within_0.3_eV_of_the_valence_band_top_percent": {"Br 4p": 60, "Ge 4s": 24, "Ge 4p": 13, "the rest": 4}, "shares_within_0.3_eV_of_the_conduction_band_bottom_percent": {"Ge 4p": 47, "Br 4p": 14, "Ge 4s": 2, "the rest": 37}, "shares_of_the_highest_filled_state_percent": {"Br 4p": 60, "Ge 4s": 24, "Ge 4p": 13, "the rest": 3}, "shares_of_the_lowest_empty_state_percent": {"Ge 4p": 47, "Br 4p": 14, "Ge 4s": 2, "the rest": 37}}, "ground_state": {"method": "r²SCAN+rVV10", "program": "our DFT code", "energy_above_hull_meV_per_atom": 49, "magnetic_order": "none"}, "notes_on_the_results": {"notes": ["Part of Ge 4p lies far down, among the s bands, which pull its lower mark down to −13.9 eV, and can pull its centre too, which comes out at −4.02 eV, so neither is given as a value.", "The highest energy at which Rb 4p holds most of the states is −10.30 eV, and the next band begins 2.80 eV above that.", "The remaining notes are on the crystal's structure and ground state.", "The crystal's relaxation moved far from the starting structure."]}, "run_times": {"this_property": ["Our DFT code, r²SCAN+rVV10 single point with density of states (10 atoms, 4×4×4 k-mesh, 9×9×9 k-mesh for the density of states): 29 s on 16 vCPUs (Intel Xeon)."]}}